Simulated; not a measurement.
{"material": "amorphous SiO₂/largely crystalline HfO₂ with an oxide layer of 75% Ge and 25% Mg", "family": "dipole layers between amorphous silica and largely crystalline hafnia", "design": {"dopant": "Mg", "codopant": "Ge", "share": 75}, "added_cations_1e14_per_cm2": {"Ge": 5.44, "Mg": 1.81}, "method": "Learned potentials made this structure. NEP89 quenched the two films, and PET-MAD relaxed them, and then, with every mass set to 25 u, melted the middle of the stack at 5000 K, held it at 3200 K for 4.5 ps, cooled it to 1400 K in 9 ps and then to 100 K, and relaxed it. r²SCAN at 500 eV (PAW, Γ point, dipole correction) then relaxed it for up to 12 steps, towards 0.12 eV/Å. Atoms tagged 0 stayed where the potentials put them, and those tagged 2 moved as one body. The undoped stacks' and crystalline oxides' values were calculated beforehand in the DFT code, with the same PAW files. A threshold shift is the vacuum step of a blank, which is the same stack with a layer of HfO₂, less this stack's.", "check_against_measurements": "This method missed its check: for six elements, differences between mean shifts were 0.32 V off, where 0.25 was allowed and predicting no change gives 0.44. That supports a large change's direction, and not its size. The other quantities are unchecked. No measured shift was compared for Ge.", "limits": "There is no silicon channel, gate metal or fixed charge, and the layer was put at the interface by hand. The potentials have no explicit long-range electrostatics. PET-MAD's energies favour large dipoles more than r²SCAN's do, so it probably exaggerates differences between layers. The slab's free faces can set its gap. The melt's height is fixed by an assumed volume for each oxide, which the added thickness mostly repeats.", "note": "This is one small glass. Its step scatters from glass to glass by 0.6 to 1.2 V, depending on the layer, so only the mean of many is a prediction. A state's shares are as the DFT code divides it among the atoms, and another division would give other shares.", "zero_of_the_shifts": "The blank only adds HfO₂ to HfO₂, which should shift nothing, yet its vacuum step lies 0.26 ± 0.05 V from that of the stack with no layer, for an unknown cause. So the zero of these shifts is unsure by about that much, and those from the blank were mostly more negative than the measured ones. This layer's mean shift is negative from the blank and positive from the stack with no layer, so the calculation doesn't show which way it moves a threshold.", "threshold_shift_of_all_cells_V": {"mean": -0.193, "standard_error": 0.07, "cells": 127, "mean_from_the_stack_with_no_layer": 0.063}, "r2SCAN": {"vacuum_step_hafnia_less_silica_eV": -1.967, "slab_gap_eV": 4.011, "highest_filled_state_shares": {"Si": 0.03, "O": 0.96, "Hf": 0.0, "Ge": 0.01, "Mg": 0.0}, "lowest_empty_state_shares": {"Si": 0.03, "O": 0.57, "Hf": 0.12, "Ge": 0.23, "Mg": 0.04}, "threshold_shift_V": 0.034, "largest_force_left_eV_per_angstrom": 0.112, "dopants": {"Ge": {"effective_coordination_number": 4.32, "oxygen_bond_angstrom": 1.788, "share_of_its_oxygens_on_Si": 0.36, "share_of_its_oxygens_on_Hf": 0.56}, "Mg": {"effective_coordination_number": 4.89, "oxygen_bond_angstrom": 2.09, "share_of_its_oxygens_on_Si": 0.3, "share_of_its_oxygens_on_Hf": 0.6}}, "Si_O_Si_bridges": 43, "oxygens_on_one_Si": 11, "O_O_bonds": 0}, "structure_from_the_learned_potentials": {"cell_angstrom": [10.5, 10.5, 29.0], "elements": "Si O O O O Si Si O O O Si O Si O O Si Si O Si Si O O O O O O O Si O O Si O O O O O O O Si O Si Si O O Si O Si O O O O Si O O O O Si O O O Si O O Si O O Si O O Si Si Si O Hf Hf O O O O O O O O Hf O Hf O O O O O Hf O Hf O Hf O O O O O Hf Hf O O Hf Hf O O O O O Hf Hf O O O O Hf Hf O O O O Hf Hf O O O O Hf Hf O O Hf Hf O Hf Hf O O O Hf O O O Ge O O O O Mg Ge O O O O O Ge Ge O O O Mg Ge Ge", "tags": "0000010110110111001010101011001011000011011001010110110111100001101001002212221211111122212121211221211122121112221111221221121112222221122122111111111111111111111111", "positions_angstrom": [[2.89, 8.423, 5.88], [7.888, 6.806, 6.228], [8.286, 2.009, 7.206], [9.665, 8.575, 5.732], [4.387, 8.602, 5.304], [9.283, 2.698, 11.402], [6.776, 9.222, 8.761], [4.374, 3.876, 9.442], [1.536, 2.846, 13.495], [8.072, 8.752, 7.897], [7.85, 3.818, 13.927], [0.12, 5.829, 10.621], [1.938, 3.24, 6.947], [7.234, 0.131, 9.409], [7.335, 5.167, 13.221], [9.172, 5.441, 10.024], [1.843, 8.073, 8.421], [3.144, 2.26, 6.467], [7.678, 6.552, 12.453], [1.388, 6.0, 6.422], [5.828, 1.98, 10.64], [4.971, 0.527, 5.714], [0.992, 3.61, 16.238], [1.742, 9.541, 5.522], [8.919, 3.869, 10.372], [8.966, 5.626, 8.416], [8.103, 6.29, 10.907], [5.023, 2.388, 14.372], [0.643, 9.047, 7.88], [0.4, 2.81, 6.642], [0.474, 0.774, 10.104], [2.182, 4.626, 6.184], [4.31, 8.965, 12.056], [9.14, 3.233, 12.967], [7.006, 9.18, 5.469], [5.868, 2.868, 6.159], [1.496, 6.551, 7.953], [10.315, 5.756, 6.124], [1.526, 9.385, 11.154], [6.099, 8.374, 9.979], [8.16, 8.385, 6.303], [6.938, 0.806, 10.839], [10.447, 9.876, 10.871], [10.125, 0.452, 6.252], [8.85, 5.644, 6.793], [2.651, 3.286, 11.218], [0.329, 9.528, 6.342], [2.22, 5.36, 12.761], [4.987, 1.571, 8.218], [0.21, 2.047, 11.107], [2.008, 8.182, 10.011], [9.874, 1.693, 7.224], [1.995, 0.211, 10.07], [8.244, 1.5, 11.39], [2.157, 7.042, 5.444], [8.788, 7.374, 13.282], [5.837, 8.713, 11.559], [2.735, 5.657, 10.125], [6.6, 2.791, 14.0], [5.635, 9.435, 7.634], [4.702, 1.822, 6.626], [6.578, 3.609, 8.52], [3.113, 8.473, 7.497], [2.649, 3.746, 12.783], [10.18, 1.258, 18.045], [1.97, 3.516, 8.532], [2.842, 4.068, 9.812], [10.328, 1.296, 8.708], [8.047, 4.34, 6.328], [5.446, 2.727, 9.255], [7.188, 3.207, 7.05], [5.518, 9.542, 6.021], [3.401, 2.099, 21.868], [10.4, 0.628, 23.261], [0.318, 10.261, 16.301], [6.896, 2.098, 21.873], [5.145, 4.586, 23.638], [5.151, 7.027, 23.689], [1.801, 8.294, 16.879], [5.152, 9.835, 23.634], [1.775, 0.784, 19.444], [2.053, 10.242, 12.529], [8.68, 6.07, 19.726], [3.475, 10.258, 19.603], [3.96, 9.519, 17.805], [10.385, 4.972, 19.658], [10.397, 4.626, 21.681], [10.395, 7.35, 21.876], [10.405, 9.877, 21.677], [8.753, 8.798, 20.042], [1.653, 9.832, 23.632], [5.267, 7.609, 18.346], [3.398, 4.627, 21.682], [3.418, 4.859, 19.578], [10.398, 2.101, 21.875], [6.834, 5.0, 19.556], [1.648, 8.697, 19.753], [3.398, 7.347, 21.878], [8.646, 4.586, 23.636], [1.642, 6.028, 19.949], [6.903, 7.345, 21.87], [0.032, 2.821, 14.706], [8.587, 7.614, 18.284], [8.691, 7.047, 16.276], [1.652, 1.774, 23.684], [3.401, 0.628, 23.259], [5.352, 2.562, 17.958], [8.644, 7.03, 23.696], [4.968, 2.316, 15.983], [9.975, 9.219, 17.843], [8.508, 3.484, 20.06], [3.404, 9.872, 21.677], [6.899, 5.88, 23.265], [8.647, 3.216, 22.163], [5.102, 6.07, 19.797], [3.087, 9.05, 14.655], [3.287, 6.588, 18.251], [3.382, 3.393, 18.085], [6.897, 0.63, 23.264], [8.648, 8.466, 22.161], [4.818, 7.598, 16.33], [1.646, 4.582, 23.637], [8.652, 9.839, 23.629], [5.117, 8.852, 20.048], [1.48, 2.494, 17.893], [1.648, 8.463, 22.16], [6.887, 6.518, 18.122], [7.265, 1.506, 18.181], [5.155, 3.546, 20.003], [5.146, 1.779, 23.691], [5.147, 3.218, 22.163], [5.151, 8.464, 22.162], [1.642, 7.024, 23.69], [6.899, 9.876, 21.68], [10.394, 5.878, 23.266], [6.93, 10.356, 19.572], [1.515, 3.504, 19.896], [1.649, 3.216, 22.161], [3.395, 5.878, 23.268], [8.755, 0.859, 20.01], [8.646, 1.778, 23.69], [6.9, 4.623, 21.682], [10.407, 10.218, 19.567], [9.918, 3.704, 18.108], [8.825, 4.017, 15.219], [1.431, 7.858, 12.202], [9.571, 7.417, 14.839], [9.889, 1.086, 15.204], [6.347, 7.46, 12.416], [0.128, 6.467, 18.06], [1.871, 0.912, 16.666], [10.109, 5.188, 16.444], [3.612, 10.072, 13.242], [5.089, 0.919, 19.351], [6.556, 10.133, 11.878], [0.058, 8.888, 14.81], [4.602, 0.89, 13.767], [0.378, 6.243, 14.873], [8.792, 2.264, 18.741], [1.681, 7.298, 18.552], [6.645, 3.979, 17.884], [4.06, 3.468, 13.586], [6.962, 9.012, 18.143], [1.594, 7.671, 14.155], [3.468, 8.65, 16.354], [1.648, 6.322, 11.325]]}, "structure_after_r2SCAN": {"cell_angstrom": [10.5, 10.5, 29.0], "elements": "Si O O O O Si Si O O O Si O Si O O Si Si O Si Si O O O O O O O Si O O Si O O O O O O O Si O Si Si O O Si O Si O O O O Si O O O O Si O O O Si O O Si O O Si O O Si Si Si O Hf Hf O O O O O O O O Hf O Hf O O O O O Hf O Hf O Hf O O O O O Hf Hf O O Hf Hf O O O O O Hf Hf O O O O Hf Hf O O O O Hf Hf O O O O Hf Hf O O Hf Hf O Hf Hf O O O Hf O O O Ge O O O O Mg Ge O O O O O Ge Ge O O O Mg Ge Ge", "tags": "0000010110110111001010101011001011000011011001010110110111100001101001002212221211111122212121211221211122121112221111221221121112222221122122111111111111111111111111", "positions_angstrom": [[2.89, 8.423, 5.88], [7.888, 6.806, 6.228], [8.286, 2.009, 7.206], [9.665, 8.575, 5.732], [4.387, 8.602, 5.304], [9.268, 2.688, 11.38], [6.776, 9.222, 8.761], [4.357, 3.841, 9.51], [1.398, 3.151, 13.553], [8.072, 8.752, 7.897], [7.707, 3.802, 13.831], [0.091, 5.88, 10.605], [1.938, 3.24, 6.947], [7.231, 0.127, 9.408], [7.213, 5.16, 13.14], [9.155, 5.445, 10.012], [1.843, 8.073, 8.421], [3.144, 2.26, 6.467], [7.557, 6.541, 12.369], [1.388, 6.0, 6.422], [5.827, 1.969, 10.642], [4.971, 0.527, 5.714], [0.709, 3.606, 16.329], [1.742, 9.541, 5.522], [8.948, 3.866, 10.347], [8.966, 5.626, 8.416], [8.024, 6.259, 10.846], [4.89, 2.434, 14.273], [0.643, 9.047, 7.88], [0.4, 2.81, 6.642], [0.445, 0.774, 10.101], [2.182, 4.626, 6.184], [4.226, 9.016, 11.989], [9.04, 3.243, 12.925], [7.006, 9.18, 5.469], [5.868, 2.868, 6.159], [1.496, 6.551, 7.953], [10.315, 5.756, 6.124], [1.437, 9.409, 11.178], [6.065, 8.382, 9.961], [8.16, 8.385, 6.303], [6.926, 0.789, 10.839], [10.376, 9.891, 10.844], [10.125, 0.452, 6.252], [8.85, 5.644, 6.793], [2.502, 3.425, 11.235], [0.329, 9.528, 6.342], [2.222, 5.58, 12.73], [4.987, 1.571, 8.218], [0.203, 2.038, 11.124], [1.964, 8.159, 10.021], [9.874, 1.693, 7.224], [1.955, 0.179, 10.058], [8.244, 1.477, 11.362], [2.157, 7.042, 5.444], [8.672, 7.387, 13.161], [5.762, 8.726, 11.528], [2.758, 5.707, 10.067], [6.469, 2.767, 13.88], [5.635, 9.435, 7.634], [4.702, 1.822, 6.626], [6.578, 3.609, 8.52], [3.113, 8.473, 7.497], [2.553, 3.932, 12.778], [10.018, 1.597, 18.088], [1.97, 3.516, 8.532], [2.82, 4.107, 9.804], [10.328, 1.296, 8.708], [8.047, 4.34, 6.328], [5.447, 2.722, 9.26], [7.188, 3.207, 7.05], [5.518, 9.542, 6.021], [3.168, 2.243, 21.738], [10.167, 0.772, 23.132], [0.304, 10.15, 16.099], [6.663, 2.242, 21.743], [4.912, 4.73, 23.508], [4.918, 7.171, 23.559], [1.627, 8.335, 16.774], [4.919, 9.979, 23.504], [1.596, 0.891, 19.396], [1.953, 10.321, 12.507], [8.467, 6.261, 19.684], [3.271, 10.309, 19.459], [3.814, 9.526, 17.675], [10.124, 5.104, 19.514], [10.164, 4.77, 21.551], [10.162, 7.494, 21.746], [10.172, 10.021, 21.547], [8.552, 8.97, 19.893], [1.42, 9.976, 23.502], [5.098, 7.702, 18.227], [3.164, 4.771, 21.553], [3.22, 4.992, 19.456], [10.165, 2.245, 21.745], [6.656, 5.137, 19.434], [1.444, 8.818, 19.621], [3.165, 7.491, 21.749], [8.413, 4.73, 23.507], [1.42, 6.13, 19.843], [6.67, 7.49, 21.74], [-0.129, 2.873, 14.704], [8.406, 7.762, 18.171], [8.542, 7.194, 16.147], [1.419, 1.918, 23.555], [3.168, 0.772, 23.13], [5.151, 2.678, 17.842], [8.411, 7.174, 23.566], [4.794, 2.392, 15.876], [9.783, 9.461, 17.685], [8.282, 3.613, 19.98], [3.171, 10.016, 21.548], [6.666, 6.024, 23.135], [8.414, 3.36, 22.034], [4.916, 6.19, 19.672], [2.96, 9.025, 14.554], [3.083, 6.691, 18.162], [3.216, 3.528, 17.974], [6.664, 0.774, 23.134], [8.415, 8.61, 22.031], [4.639, 7.564, 16.221], [1.413, 4.726, 23.507], [8.419, 9.983, 23.499], [4.898, 8.963, 19.931], [1.44, 2.468, 17.835], [1.415, 8.607, 22.031], [6.74, 6.641, 17.999], [7.047, 1.65, 18.032], [4.941, 3.669, 19.896], [4.913, 1.923, 23.561], [4.914, 3.362, 22.033], [4.918, 8.608, 22.032], [1.409, 7.169, 23.561], [6.666, 10.02, 21.55], [10.16, 6.022, 23.137], [6.713, 10.497, 19.436], [1.234, 3.614, 19.703], [1.416, 3.36, 22.031], [3.162, 6.022, 23.138], [8.477, 1.011, 19.88], [8.413, 1.923, 23.56], [6.666, 4.768, 21.552], [10.156, 10.442, 19.455], [9.298, 4.079, 17.928], [8.61, 3.973, 15.166], [1.334, 7.929, 12.168], [9.463, 7.421, 14.702], [9.901, 1.055, 15.082], [6.216, 7.436, 12.365], [-0.107, 6.634, 17.974], [1.782, 0.849, 16.663], [9.762, 5.231, 16.376], [3.506, 10.091, 13.189], [4.848, 1.016, 19.185], [6.522, 10.12, 11.877], [0.064, 8.787, 14.629], [4.461, 0.94, 13.692], [0.156, 6.125, 14.787], [8.536, 2.492, 18.579], [1.472, 7.396, 18.472], [6.39, 4.125, 17.769], [3.967, 3.565, 13.52], [6.753, 9.134, 18.023], [1.563, 7.33, 14.017], [3.308, 8.639, 16.246], [1.638, 6.465, 11.178]]}, "run_times": ["melt and quench of 2 cells with the learned potential PET-MAD, 64 runs (166 atoms): 1,960 to 6,501 s each on 4 vCPUs (AMD EPYC, Intel Xeon).", "r²SCAN relaxation, 128 runs (166 atoms): 92 to 930 s each on 16 vCPUs (AMD EPYC, Intel Xeon).", "HSE06 single point, 4 runs (166 atoms): 463 to 975 s each on 16 vCPUs (AMD EPYC, Intel Xeon)."]}